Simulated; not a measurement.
{"formula": "MoRhIr6", "space_group": "P-6m2", "property": "optical response and colour of a metal", "method": {"name": "r²SCAN", "program": "dft", "known_error": "In our tests on 21 metals, its reflectance near 633 nm missed the measured one by 4 percentage points in the median, but by 19 to 28 in copper, TiN and AuAl₂, and in an earlier test by 38 in VN."}, "notes": ["The spectrum is that of independent particles, without local fields or spin–orbit coupling. The free electrons' damping isn't calculated, but taken as 0.1 eV. The transitions between bands are smeared by 0.1 eV, and their lifetimes, which would smooth peaks and dips, are left out.", "A reflectance is a flat surface's at normal incidence, and the colour is that of its mirror reflection in daylight. They and ε are means over polarisations. The film is free-standing and has that mean ε, and the sunlight is AM1.5G. The sphere is far smaller than the wavelength, and a value for a range is a mean over photon energy.", "The lowest plasmon is taken as the first energy at which ε₁ rises through zero with an ε₂ under 2, or under 5 if that zero is sharp."], "values": {"unscreened_plasma_energy_of_free_electrons_eV": 6.09, "least_unscreened_plasma_energy_over_polarisations_eV": 5.55, "polarisation_of_plasmon_and_onset": "along c", "lowest_plasmon_eV": null, "interband_onset_eV": null, "reflectance_percent": {"450 nm": 65, "550 nm": 65, "633 nm": 65, "650 nm": 64}, "permittivity_at_633_nm": {"ε1": -2.9, "ε2": 37}, "interband_ε2": {"0.5 eV": 160, "0.75 eV": 87, "1 eV": 64, "1.25 eV": 44, "1.5 eV": 36, "2 eV": 37, "3 eV": 28, "5 eV": 11}, "plasmonic_quality_−ε1/ε2_at_633_nm": 0.08, "colour_CIELAB": {"L*": 84, "a*": 0, "b*": 0, "C*": 0}, "sunlight_absorbed_by_an_opaque_piece_percent": 29, "daylight_through_a_10_nm_film_percent": 11, "width_of_hyperbolic_range_eV": 0.0, "absorption_of_a_small_sphere_in_water_um2_per_um3": {"400 to 700 nm": 7.8, "700 to 1350 nm": 3.0}, "mean_interband_ε2_from_800_to_2500_nm": 69}, "structure": {"cell": {"a": 5.489, "c": 4.375}, "sites": [["Mo", "1a", 0, 0, 0], ["Rh", "1d", "1/3", "2/3", 0.5], ["Ir", "3j", 0.4989, 0.5011, 0], ["Ir", "3k", 0.8315, 0.1685, 0.5]], "relaxed_in": "r²SCAN", "starting_structure": "a calculated one from the Alexandria database"}, "ground_state": {"method": "r²SCAN", "program": "dft", "energy_above_hull_meV_per_atom": 53, "magnetic_order": "none"}, "notes_on_the_results": {"notes": ["The free electrons' plasma energy is 6.09 eV (5.5 across c and 7.1 along c). The plasmon is given for light polarised along c, where the crystal conducts best. That polarisation's ε₁ first rises through zero at 8.96 eV, but with an ε₂ of 3.0 that is too damped to count as a plasmon. With such a loss a zero counts only if its width is under a fifth of its energy, and this one's width is 4.45 eV. That polarisation has no plasmon up to 24 eV.", "For light polarised along c, the ε₂ of the transitions between bands is already over 1 at 0.3 eV, the lowest energy that is looked at, so no onset is given.", "At 633 nm, by axis, ε is 1.3 + 37i across c and −11 + 38i along c. Depending on the polarisation, it reflects 63% across c and 69% along c, a contrast of 6 points.", "The absorption of a small sphere of it in water has no strong, clear peak between 0.5 and 5 eV, but rises to 38 μm² per μm³ by 5 eV. The sphere's plasmon needs ε₁ near −3.5 and a small ε₂.", "From 1.84 eV to 2.06 eV, ε₁ is negative for one polarisation and positive for another. But to count as hyperbolic it has to be larger in size than ε₂ in both, and no such range is 0.05 eV wide. Within that stretch it comes nearest at 1.96 eV, where ε is 1.3 + 37i across c and −11 + 38i along c."]}, "run_times": {"this_property": ["r²SCAN single point with independent-particle optics (8 atoms, 640 k-points, 145 bands, k·p interpolation between the k-points): 2.6 min on 4 vCPUs (Intel Xeon)."]}}